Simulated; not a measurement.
{"formula": "BaZnTe2O7", "space_group": "Ama2", "property": "point defect", "of": {"defect": "Ba vacancy"}, "method": {"name": "HSE06 supercell at one k-point, with the atoms held where r²SCAN left them after a search in PBEsol, and corrected for its size", "program": "VASP 6.6.1, with our DFT code for the band gap and the permittivities, and pydefect 0.10.1 for the correction"}, "notes": ["Charges from +2 to −2 were calculated, in a supercell of 88 atoms whose images lie 10.2 Å apart. There, at one mean-value k-point, away from Γ, VASP relaxed 15 defect structures with PBEsol, and then, with r²SCAN, the best at each charge that the defect held. A relaxation stops, often at its first step in the second functional, once it is predicted to gain under 4 meV more in the first or 8 meV in the second, and that gain is counted. One that runs out of steps may have up to 50 meV left. The size correction (after Kumagai and Oba) uses a static permittivity of 9.3 to 19.0 by axis.", "VASP then ran HSE06 on three of the defect's structures and on the perfect cell, with the atoms held. Those are the states that were stable in r²SCAN or might become so, and the hybrid hasn't tested any other charge. The valence-band top is the perfect cell's highest level, moved by r²SCAN's step from its k-point to the true top, and the gap of 3.6 eV is HSE06's by our DFT code. These values leave out spin–orbit coupling, which hardly changes the ground state's gap.", "The remaining notes are on the crystal's structure and ground state.", "The gap of an oxide of Zn, Cd, In or tetravalent Sn in r²SCAN is often half the real one."], "caution": "Some of these results are doubtful; see the notes after them.", "values": {"stable_charges": null, "transition_levels": null}, "structure": {"cell": {"a": 5.56, "b": 15.405, "c": 7.323}, "sites": [["Ba", "4b", 0.25, 0.2105, 0], ["Zn", "4b", 0.25, 0.1152, 0.4838], ["Te", "4b", 0.25, 0.4223, 0.7385], ["Te", "4b", 0.25, 0.4266, 0.2547], ["O", "4a", 0, 0, 0.1287], ["O", "4b", 0.25, 0.3654, 0.4985], ["O", "4b", 0.25, 0.4841, 0.9669], ["O", "8c", 0.006, 0.1443, 0.6894], ["O", "8c", 0.0061, 0.3442, 0.8092]], "relaxed_in": "r²SCAN", "starting_structure": "a measured one from the Crystallography Open Database"}, "ground_state": {"method": "r²SCAN", "program": "our DFT code", "energy_above_hull_meV_per_atom": 0, "magnetic_order": "none"}, "notes_on_the_results": {"notes": ["Its levels in HSE06 aren't settled, since not every run finished soundly.", "Counting from the valence-band top, the study from r²SCAN's energies, in the same gap, has (0/−2) unsettled at 0.47 eV.", "These further numbers aren't settled. By HSE06's own states, at 0 and −2, (0/−2) lies 0.44 eV above the valence-band top."], "on_the_method": {"known_error": "This sort of defect wasn't checked systematically, but donors' levels deeper than 0.1 eV were 0.3 eV from measured ones on average, and anion vacancies' 0.5 eV."}}, "run_times": {"this_property": ["Our DFT code, r²SCAN single point (22 atoms, 36 k-points): 19 s on 4 vCPUs (AMD EPYC).", "Our DFT code, HSE06 single point with band energies (22 atoms, 36 k-points, bands at 2 k-points): 2.7 min on 16 vCPUs (AMD EPYC).", "Our DFT code, r²SCAN single point with band energies (22 atoms, 64 k-points, bands at 4 k-points): 25 s on 4 vCPUs (AMD EPYC).", "Our DFT code, r²SCAN DFPT Γ-point phonons, permittivity and Born charges with their ground state (22 atoms, 48 k-points, further k-points of its own for the field's response): 2.1 min on 16 vCPUs (AMD EPYC).", "pydefect, finite-size charge corrections, 16 runs: 2 to 4 s each on 4 vCPUs, summing to 45 s.", "Its runs, timed or not, include those on the perfect crystal, and the semilocal search for the defect's structures."]}}